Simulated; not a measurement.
{"formula": "C15H13N5O2", "space_group": "Pc", "property": "effective masses", "method": {"name": "r²SCAN+rVV10 without spin–orbit coupling or phonons, as the bare bands' conductivity masses, averaged over each edge's carriers at 300 K", "program": "The DFT code and BoltzTraP2 26.3.1"}, "notes": ["A carrier's mass is the harmonic mean over directions.", "The distance to the next band is the least at one k-point, among the states within 0.1 eV of the edge.", "Values are capped at 50 mₑ. A heavier mass is only rough, and the interpolation's noise can make it far too light.", "Coordinates of k are in the reciprocal axes of the conventional cell.", "The remaining notes are on the crystal's structure and ground state.", "In a crystal of molecules, the gap in r²SCAN+rVV10 was typically 35 to 45% narrower than by G₀W₀ in our tests."], "values": {"electron_mass_mₑ": 4.7, "electron_masses_by_direction_mₑ": {"along b": 2.0, "along a": 8.2, "normal to the ab plane": "over 50"}, "electron_density_of_states_mass_mₑ": 5.0, "effective_density_of_conduction_states_at_300_K_per_cm3": 2.8e+20, "conduction_bottom_at": "Γ", "distance_to_the_next_conduction_band_eV": 0.0, "hole_mass_mₑ": 4.7, "hole_masses_by_direction_mₑ": {"along b": 2.0, "along a": 6.9, "normal to the ab plane": "over 50"}, "hole_density_of_states_mass_mₑ": 6.0, "effective_density_of_valence_states_at_300_K_per_cm3": 3.7e+20, "valence_top_at": "zone-boundary point k = (0.5, 0.5, 0)", "distance_to_the_next_valence_band_eV": 0.0}, "structure": {"cell": {"a": 10.338, "b": 4.401, "c": 15.752, "beta": 106.68}, "sites": [["C", "2a", 0, 0.0106, 0], ["C", "2a", 0.0002, 0.1162, 0.1505], ["C", "2a", 0.055, 0.1588, 0.0807], ["C", "2a", 0.1849, 0.4641, 0.398], ["C", "2a", 0.1904, 0.3791, 0.8209], ["C", "2a", 0.2844, 0.2633, 0.4414], ["C", "2a", 0.2952, 0.417, 0.7837], ["C", "2a", 0.39, 0.2188, 0.4038], ["C", "2a", 0.3948, 0.3766, 0.3272], ["C", "2a", 0.5167, 0.2061, 0.159], ["C", "2a", 0.5733, 0.3734, 0.2466], ["C", "2a", 0.7259, 0.4465, 0.5481], ["C", "2a", 0.8347, 0.2322, 0.5601], ["C", "2a", 0.8914, 0.1823, 0.4904], ["C", "2a", 0.8905, 0.0779, 0.6411], ["H", "2a", 0.0422, 0.0431, 0.9453], ["H", "2a", 0.0408, 0.234, 0.2129], ["H", "2a", 0.1407, 0.31, 0.0893], ["H", "2a", 0.0994, 0.5017, 0.4235], ["H", "2a", 0.1093, 0.2236, 0.7901], ["H", "2a", 0.2822, 0.1442, 0.5011], ["H", "2a", 0.3006, 0.2915, 0.7256], ["H", "2a", 0.5432, 0.1767, 0.0336], ["H", "2a", 0.5572, 0.3825, 0.7363], ["H", "2a", 0.6816, 0.3301, 0.2718], ["H", "2a", 0.693, 0.4317, 0.9851], ["H", "2a", 0.7667, 0.2658, 0.6922], ["H", "2a", 0.8485, 0.3016, 0.4285], ["O", "2a", 0.4298, 0.0087, 0.1483], ["O", "2a", 0.841, 0.1156, 0.7108], ["N", "2a", 0.4999, 0.0309, 0.4282], ["N", "2a", 0.5108, 0.2756, 0.3124], ["N", "2a", 0.571, 0.0652, 0.3731], ["N", "2a", 0.5715, 0.2884, 0.0944], ["N", "2a", 0.671, 0.5011, 0.1107]], "relaxed_in": "r²SCAN+rVV10", "starting_structure": "a measured one from the Crystallography Open Database"}, "ground_state": {"method": "r²SCAN+rVV10", "program": "dft", "energy_above_hull_meV_per_atom": 262, "magnetic_order": "none"}, "notes_on_the_results": {"notes": ["Electrons, whose edge lies at Γ: 2.01 mₑ along b, 8.20 along a and 59 normal to the ab plane, with a harmonic mean of 4.72. Their density-of-states mass, with all bands and valleys, is 4.98 mₑ. At the edge's own wavevector, the next band lies 0.03 eV higher. Among the states within 0.1 eV of the edge, that vertical distance falls to zero.", "Holes, whose edge lies at the zone-boundary point k = (0.5, 0.5, 0): 2.00 mₑ along b, 6.89 along a and over 2700 normal to the ab plane, with a harmonic mean of 4.65. Their density-of-states mass, with all bands and valleys, is 6.05 mₑ. Two bands meet at the edge, to within 5 meV.", "The remaining notes are on the crystal's structure and ground state.", "Its volume ends 5% smaller than in the measured structure from which it began. The calculation leaves out thermal and zero-point expansion."], "on_the_method": {"known_error": "We have no test on crystals of molecules or on bands as narrow as its electrons' and holes', whose masses depend strongly on the functional, and whose real carriers often hop as small polarons."}}, "run_times": {"this_property": ["r²SCAN+rVV10 single point with band energies, 5 runs (70 atoms, 16 k-points): from 37 s (bands at 28 k-points) to 2.5 min (bands at 146 k-points) on 16 vCPUs, summing to 7.5 min.", "BoltzTraP2, band interpolation and Boltzmann transport (70 atoms, 6 bands, 279 irreducible k-points): 4 s on 4 vCPUs (AMD EPYC).", "Together these used 2.0 vCPU-hours."]}}